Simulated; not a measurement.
{"formula": "CdS", "space_group": "F-43m", "property": "relaxed structure and ground state", "method": {"name": "optB86b-vdW", "program": "VASP 6.6.1", "in_general": "The crystal is relaxed with density functional theory in VASP, a plane-wave PAW code, using optB86b-vdW, a nonlocal van der Waals functional, with spin. DFT starts from a learned potential's guess (PET-MAD or PET-OMat) where that lies near the starting structure, and from the starting structure too where the guess goes far. A few collinear magnetic orders are tried wherever a moment survives, and the relaxation keeps the starting symmetry unless such an order lowers it. All this is at 0 K, for perfectly ordered crystals, without zero-point energy, spin–orbit coupling or a Hubbard U. VASP gives the energies, forces and stresses, and our own optimiser moves the atoms and the cell, with the stress corrected for the finite cutoff."}, "values": {"volume_Å3_per_atom": 25.23, "density_g_per_cm3": 4.75, "formation_energy_eV_per_atom": -0.647, "band_gap_eV": 1.01, "least_direct_gap_eV": 1.01, "magnetic_order": "none"}, "structure": {"cell": {"a": 5.866}, "sites": [["Cd", "4a", 0, 0, 0], ["S", "4c", 0.25, 0.25, 0.25]], "relaxed_in": "optB86b-vdW", "starting_structure": "a measured one from the Crystallography Open Database", "before_relaxation": {"space_group": "F-43m", "cell": {"a": 5.81}, "sites": [["Cd", "4a", 0, 0, 0], ["S", "4c", 0.25, 0.25, 0.25]]}}, "measured": ["Measured at an unlisted temperature: a = 5.810 Å (Angewandte Chemie (German Edition) 46, 538, 1933; COD 1011251). Cells that old were often given in kX units, and so may be 0.2% too short. The relaxed volume is 2.9% larger."], "notes_on_the_results": {"notes": ["Relaxed CdS: space group F-43m, 2 atoms in the primitive cell, 25.23 Å³ per atom, 4.75 g/cm³", "Neighbours: Cd has 4 S at 2.54 Å [CdS₄ tetrahedron]. S has 4 Cd at 2.54 Å.", "Formation energy: −0.647 eV per atom, from hcp Cd (space group P6_3/mmc) and orthorhombic S₈ (space group Fddd).", "Magnetism: no moments survive from a start with parallel spins.", "Band gap (optB86b-vdW): 1.01 eV, direct, at Γ."]}, "run_times": {"this_calculation": ["VASP, optB86b-vdW single point, 2 runs (2 atoms): 10 s (5×5×5 k-mesh, spin-polarised, light settings) and 11 s (7×7×7 k-mesh) on 16 vCPUs (AMD EPYC).", "The learned potential PET-OMat, finite-difference Hessian to precondition DFT's relaxation (2 atoms): 7 s on 4 vCPUs (AMD EPYC).", "VASP, optB86b-vdW relaxation (2 atoms, 6×6×6 k-mesh, 2 steps): 19 s on 16 vCPUs (Intel Xeon).", "VASP, optB86b-vdW single point with band energies (2 atoms, 6×6×6 k-mesh, bands at 47 k-points): 23 s on 16 vCPUs (Intel Xeon).", "Together these used 17 vCPU-minutes."]}}